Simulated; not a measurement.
{"series": "recombinative desorption, as the cover of the other sites changes (reaction: H* + H* → H₂(g); crystal: Si; face: (001)-2×1; a guest atom: with one Sn atom just under the site; at the two atoms of one dimer (Si–H and Si–H))", "what_changes": "the cover of the other sites", "about": "These values are gathered from the members' own records, and the series may have further members that aren't given here. A pair of members is compared in the methods that have both. The methods disagree on it if two put it in opposite orders, each by more than any stated margin, and it's otherwise too close to tell if one is within that margin. Signs are counted likewise. A percentage is null where the mean size is within the margin. Agreement between methods doesn't show that they're right.", "quantities": [{"quantity": "the barrier from the lowest earlier minimum on the surface to the saddle, in eV", "methods_and_checks": ["Plane-wave PAW DFT on slabs in the DFT code, with no zero-point terms. A learned potential proposed the structures, r²SCAN+rVV10 converged them, and any other method is a single point on those. This sort of step missed our check against measurements. Against 6 measured barriers to the desorption of H₂ from Si, Ge and diamond, and of HCl and HBr from Ge, with zero-point terms added and the lowest of our mechanisms for each, r²SCAN+rVV10 was off by 0.33 eV on average (15% of their mean size), and too high in 4. On the same structures the error was 0.34 eV (15%) in HSE06-D3(BJ), 0.43 eV (19%) in rev-vdW-DF2, 0.49 eV (21%) in RPBE. Of 8 differences over 0.3 eV between those cases, r²SCAN+rVV10 had the right sign in 8, and was off by 0.63 eV (39%) on average. Most of the references rest on desorption peaks with an assumed prefactor, and are uncertain by about 15%. The largest misses, on diamond, are each for one mechanism. RPBE has no dispersion term, so can put a state that dispersion binds, as it does a large adsorbed molecule, far too high. The methods' agreement is therefore also counted without it."], "members": [{"member": "H", "r²SCAN+rVV10": 2.61, "HSE06-D3(BJ)": 2.57, "rev-vdW-DF2": 2.44, "RPBE": 2.44}, {"member": "none", "r²SCAN+rVV10": 2.49, "HSE06-D3(BJ)": 2.44, "rev-vdW-DF2": 2.32, "RPBE": 2.33}], "agreement": {"margin": 0.03, "all methods but RPBE": {"on_each_member's_sign": {"agree": 2, "disagree": 0}, "on_each_pair's_order": {"agree": 1, "disagree": 0}}, "all methods": {"on_each_member's_sign": {"agree": 2, "disagree": 0}, "on_each_pair's_order": {"agree": 1, "disagree": 0}}, "HSE06-D3(BJ) against r²SCAN+rVV10": {"on_each_member's_sign": {"agree": 2, "disagree": 0}, "on_each_pair's_order": {"agree": 1, "disagree": 0}, "mean_difference": -0.045, "mean_absolute_difference_as_percent_of_the_mean_size": 1.8, "mean_absolute_difference_in_changes_between_members_as_percent_of_their_mean_size": 8.3}, "rev-vdW-DF2 against r²SCAN+rVV10": {"on_each_member's_sign": {"agree": 2, "disagree": 0}, "on_each_pair's_order": {"agree": 1, "disagree": 0}, "mean_difference": -0.17, "mean_absolute_difference_as_percent_of_the_mean_size": 6.7, "mean_absolute_difference_in_changes_between_members_as_percent_of_their_mean_size": 0.0}, "RPBE against r²SCAN+rVV10": {"on_each_member's_sign": {"agree": 2, "disagree": 0}, "on_each_pair's_order": {"agree": 1, "disagree": 0}, "mean_difference": -0.165, "mean_absolute_difference_as_percent_of_the_mean_size": 6.5, "mean_absolute_difference_in_changes_between_members_as_percent_of_their_mean_size": 8.3}}}, {"quantity": "the largest rise on the whole way from the reactants to the products, any desorption included, in eV", "methods_and_checks": ["Plane-wave PAW DFT on slabs in the DFT code, with no zero-point terms. A learned potential proposed the structures, r²SCAN+rVV10 converged them, and any other method is a single point on those. This sort of step missed our check against measurements. Against 6 measured barriers to the desorption of H₂ from Si, Ge and diamond, and of HCl and HBr from Ge, with zero-point terms added and the lowest of our mechanisms for each, r²SCAN+rVV10 was off by 0.33 eV on average (15% of their mean size), and too high in 4. On the same structures the error was 0.34 eV (15%) in HSE06-D3(BJ), 0.43 eV (19%) in rev-vdW-DF2, 0.49 eV (21%) in RPBE. Of 8 differences over 0.3 eV between those cases, r²SCAN+rVV10 had the right sign in 8, and was off by 0.63 eV (39%) on average. Most of the references rest on desorption peaks with an assumed prefactor, and are uncertain by about 15%. The largest misses, on diamond, are each for one mechanism. RPBE has no dispersion term, so can put a state that dispersion binds, as it does a large adsorbed molecule, far too high. The methods' agreement is therefore also counted without it."], "members": [{"member": "H", "r²SCAN+rVV10": 2.61, "HSE06-D3(BJ)": 2.57, "rev-vdW-DF2": 2.44, "RPBE": 2.44}, {"member": "none", "r²SCAN+rVV10": 2.49, "HSE06-D3(BJ)": 2.44, "rev-vdW-DF2": 2.32, "RPBE": 2.33}], "agreement": {"margin": 0.03, "all methods but RPBE": {"on_each_member's_sign": {"agree": 2, "disagree": 0}, "on_each_pair's_order": {"agree": 1, "disagree": 0}}, "all methods": {"on_each_member's_sign": {"agree": 2, "disagree": 0}, "on_each_pair's_order": {"agree": 1, "disagree": 0}}, "HSE06-D3(BJ) against r²SCAN+rVV10": {"on_each_member's_sign": {"agree": 2, "disagree": 0}, "on_each_pair's_order": {"agree": 1, "disagree": 0}, "mean_difference": -0.045, "mean_absolute_difference_as_percent_of_the_mean_size": 1.8, "mean_absolute_difference_in_changes_between_members_as_percent_of_their_mean_size": 8.3}, "rev-vdW-DF2 against r²SCAN+rVV10": {"on_each_member's_sign": {"agree": 2, "disagree": 0}, "on_each_pair's_order": {"agree": 1, "disagree": 0}, "mean_difference": -0.17, "mean_absolute_difference_as_percent_of_the_mean_size": 6.7, "mean_absolute_difference_in_changes_between_members_as_percent_of_their_mean_size": 0.0}, "RPBE against r²SCAN+rVV10": {"on_each_member's_sign": {"agree": 2, "disagree": 0}, "on_each_pair's_order": {"agree": 1, "disagree": 0}, "mean_difference": -0.165, "mean_absolute_difference_as_percent_of_the_mean_size": 6.5, "mean_absolute_difference_in_changes_between_members_as_percent_of_their_mean_size": 8.3}}}, {"quantity": "the reaction energy, in eV", "methods_and_checks": ["Plane-wave PAW DFT on slabs in the DFT code, with no zero-point terms. A learned potential proposed the structures, r²SCAN+rVV10 converged them, and any other method is a single point on those. This sort of step missed our check against measurements. Against 6 measured barriers to the desorption of H₂ from Si, Ge and diamond, and of HCl and HBr from Ge, with zero-point terms added and the lowest of our mechanisms for each, r²SCAN+rVV10 was off by 0.33 eV on average (15% of their mean size), and too high in 4. On the same structures the error was 0.34 eV (15%) in HSE06-D3(BJ), 0.43 eV (19%) in rev-vdW-DF2, 0.49 eV (21%) in RPBE. Of 8 differences over 0.3 eV between those cases, r²SCAN+rVV10 had the right sign in 8, and was off by 0.63 eV (39%) on average. Most of the references rest on desorption peaks with an assumed prefactor, and are uncertain by about 15%. The largest misses, on diamond, are each for one mechanism. RPBE has no dispersion term, so can put a state that dispersion binds, as it does a large adsorbed molecule, far too high. The methods' agreement is therefore also counted without it."], "members": [{"member": "H", "r²SCAN+rVV10": 2.15, "HSE06-D3(BJ)": 2.13, "rev-vdW-DF2": 1.88, "RPBE": 1.74}, {"member": "none", "r²SCAN+rVV10": 2.07, "HSE06-D3(BJ)": 2.01, "rev-vdW-DF2": 1.78, "RPBE": 1.65}], "agreement": {"margin": 0.03, "all methods but RPBE": {"on_each_member's_sign": {"agree": 2, "disagree": 0}, "on_each_pair's_order": {"agree": 1, "disagree": 0}}, "all methods": {"on_each_member's_sign": {"agree": 2, "disagree": 0}, "on_each_pair's_order": {"agree": 1, "disagree": 0}}, "HSE06-D3(BJ) against r²SCAN+rVV10": {"on_each_member's_sign": {"agree": 2, "disagree": 0}, "on_each_pair's_order": {"agree": 1, "disagree": 0}, "mean_difference": -0.04, "mean_absolute_difference_as_percent_of_the_mean_size": 1.9, "mean_absolute_difference_in_changes_between_members_as_percent_of_their_mean_size": 50.0}, "rev-vdW-DF2 against r²SCAN+rVV10": {"on_each_member's_sign": {"agree": 2, "disagree": 0}, "on_each_pair's_order": {"agree": 1, "disagree": 0}, "mean_difference": -0.28, "mean_absolute_difference_as_percent_of_the_mean_size": 13.3, "mean_absolute_difference_in_changes_between_members_as_percent_of_their_mean_size": 25.0}, "RPBE against r²SCAN+rVV10": {"on_each_member's_sign": {"agree": 2, "disagree": 0}, "on_each_pair's_order": {"agree": 1, "disagree": 0}, "mean_difference": -0.415, "mean_absolute_difference_as_percent_of_the_mean_size": 19.7, "mean_absolute_difference_in_changes_between_members_as_percent_of_their_mean_size": 12.5}}}]}